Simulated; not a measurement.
{"formula": "CsAlF4·2H2O", "space_group": "C2/c", "property": "Seebeck coefficient against doping and temperature", "of": {"carriers": "holes"}, "method": {"name": "Boltzmann equation at a constant relaxation time, on HSE06's bands with spin–orbit coupling", "program": "The DFT code and BoltzTraP2 26.3.1", "known_error": "In our only tests with gaps over 1 eV in r²SCAN, on three oxides and TiCoSb, whose gaps reach 2.2 eV, it fell short of all 14 measured coefficients, typically by a third. Our tests had bands that were fitted to HSE06's levels at fewer k-points."}, "notes": ["Each mass is that of one parabolic band with as many holes and the same conductivity or Seebeck coefficient.", "The values without an axis are for grains of all orientations side by side. In so low a symmetry the axes are the conductivity's principal ones, which are found anew at each doping and temperature.", "While one sign of carrier conducts, the coefficient depends on how the relaxation time changes with energy, and not on its length. The second set of values has scattering in proportion to the density of states, which in doped crystals missed measurements by more, nearly always falling short, and sometimes had the wrong sign.", "Doping only moves the Fermi level in the static crystal's bands, which is crude at 10²¹ per cm³. Phonon drag and polarons are left out, and whether the crystal can be so doped or so heated isn't calculated.", "The remaining notes are on the crystal's structure and ground state.", "The gap in r²SCAN is typically 20 to 30% too narrow, by our tests."], "caution": "Some of these results are doubtful; see the notes after them.", "structure": {"cell": {"a": 11.498, "b": 6.65, "c": 8.828, "beta": 123.4}, "sites": [["Cs", "4e", 0, 0.2269, 0.25], ["Al", "4c", 0.25, 0.25, 0], ["O", "8f", 0.1425, 0.3423, 0.7517], ["H", "8f", 0.0548, 0.2731, 0.6623], ["H", "8f", 0.1829, 0.4054, 0.689], ["F", "8f", 0.092, 0.1695, 0.9757], ["F", "8f", 0.2313, 0.4964, 0.0709]], "relaxed_in": "r²SCAN", "starting_structure": "a calculated one from the Materials Project"}, "values": {"net_doping_per_cm3": [1e+18, 1e+19, 1e+20, 1e+21], "seebeck_coefficient_microvolt_per_K": {"300 K": [764, 566, 368, 174], "600 K": [820, 622, 424, 225], "900 K": [851, 653, 454, 256]}, "seebeck_coefficient_with_scattering_by_density_of_states_microvolt_per_K": {"300 K": [714, 516, 319, 135], "600 K": [804, 605, 407, 213], "900 K": [843, 644, 446, 249]}, "seebeck_coefficient_by_axis_microvolt_per_K": {"best conducting": {"300 K": [775, 577, 379, 183], "600 K": [821, 622, 424, 224], "900 K": [840, 642, 443, 243]}, "second": {"300 K": [714, 515, 317, 119], "600 K": [813, 615, 417, 227], "900 K": [895, 697, 499, 309]}, "third": {"300 K": [740, 542, 345, 157], "600 K": [831, 633, 435, 242], "900 K": [900, 702, 504, 310]}}, "conductivity_over_relaxation_time_1e18_per_ohm_m_s": {"300 K": [0.0021, 0.021, 0.21, 1.8], "600 K": [0.0012, 0.012, 0.12, 1.1], "900 K": [0.00091, 0.0091, 0.091, 0.86]}, "conductivity_over_relaxation_time_by_axis_1e18_per_ohm_m_s": {"best conducting": {"300 K": [0.0049, 0.049, 0.49, 4.4], "600 K": [0.0031, 0.031, 0.3, 2.8], "900 K": [0.0022, 0.022, 0.22, 2.1]}, "second": {"300 K": [0.00089, 0.0089, 0.086, 0.62], "600 K": [0.00039, 0.0039, 0.039, 0.34], "900 K": [0.00032, 0.0032, 0.032, 0.3]}, "third": {"300 K": [0.00044, 0.0044, 0.043, 0.34], "600 K": [0.00024, 0.0024, 0.024, 0.22], "900 K": [0.00021, 0.0021, 0.02, 0.2]}}, "fermi_level_below_the_valence_band_top_eV": {"300 K": [-0.18, -0.12, -0.06, 0.01], "600 K": [-0.41, -0.29, -0.17, -0.05], "900 K": [-0.66, -0.48, -0.3, -0.11]}, "conductivity_mass_in_electron_masses": {"300 K": [14, 14, 14, 16], "600 K": [23, 23, 23, 25], "900 K": [31, 31, 31, 33]}, "seebeck_mass_in_electron_masses": {"300 K": [8.1, 8.1, 8.1, 7.6], "600 K": [6.3, 6.3, 6.3, 6.0], "900 K": [5.3, 5.3, 5.3, 5.1]}, "highest_power_factor_over_relaxation_time_1e10_W_per_m_K2_s": {"300 K": 5.4, "600 K": 5.7, "900 K": 5.6}, "doping_at_that_power_factor_per_cm3": {"300 K": 8e+20, "600 K": 1e+21, "900 K": 1e+21}, "seebeck_coefficient_at_that_power_factor_microvolt_per_K": {"300 K": 190, "600 K": 225, "900 K": 256}, "gap_of_these_bands_eV": 8.64}, "ground_state": {"method": "r²SCAN", "program": "dft", "energy_above_hull_meV_per_atom": 0, "magnetic_order": "none"}, "notes_on_the_results": {"notes": ["The holes are so heavy that they may hop rather than move in bands, which the calculation assumes.", "HSE06's levels were calculated at every k-point. A rough fit to them, from r²SCAN's bands, served only to choose the first of those k-points.", "The bands have a gap of 8.64 eV, against a gap of 7.33 eV in r²SCAN with spin–orbit coupling.", "Within 0.3 eV of their top, the valence bands have maxima at the zone-boundary point k = (1, 0, 0) (one valley), at the zone-boundary point k = (0.5, 0.5, −0.5) (one valley, 0.24 eV lower) and at the zone-boundary point k = (1, 0, −0.5) (one valley, 0.27 eV lower). Here k is in the reciprocal axes of the conventional cell. Valleys with a barrier of under 15 meV between them count as one. Where two bands cross, the interpolation can make the crossing look like a valley.", "The sums count the calculated bands' states within 1.2 eV of the band edges, with BoltzTraP2's limit on the Fermi function's argument (fd._FD_XMAX) set to 60. For the second set, our script finds the mean squared velocity at each energy in bins of 0.005 meV, on up to eight randomly shifted k-meshes.", "BoltzTraP2 interpolated the bands from 129 k-points that symmetry leaves distinct, and misses further points near the edges by about 1 meV. As a check, the sums were repeated with those further points in the interpolation, with other random shifts. That changes the given tables of Seebeck coefficients and conductivities by 6% or less, with a coefficient's size taken as at least 86 μV/K and at most 500.", "The highest power factor is sought among the dopings of 10¹⁷ to 10²¹ per cm³ that give the coefficient the carriers' own sign, and leave the Fermi level within 0.5 eV of the gap. At 600 and 900 K it is still rising at one of those limits."]}, "run_times": {"this_property": ["r²SCAN+SOC single point with band energies, 5 runs (24 atoms, 36 k-points): from 8 s (bands at 4 k-points) to 41 s (bands at 82 k-points) on 16 vCPUs (AMD EPYC), summing to 1.8 min.", "Gaussian-process model of a hybrid's correction to the bands, 3 runs: 1 to 2 s each on 4 vCPUs (AMD EPYC), summing to 5 s.", "HSE06+SOC single point with band energies, 2 runs (24 atoms, 16 k-points, light settings): 68 s (bands at 12 k-points) and 1.7 min (bands at 18 k-points) on 16 vCPUs (AMD EPYC).", "HSE06+SOC single point with band energies, 2 runs (24 atoms, 16 k-points, light settings): 18 min (bands at 84 k-points) and 18 min (bands at 85 k-points) on 16 vCPUs (Intel Xeon).", "BoltzTraP2, band interpolation and Boltzmann transport, 2 runs (24 atoms, 16 bands): 57 s (129 irreducible k-points) and 57 s (169 irreducible k-points) on 4 vCPUs (AMD EPYC).", "BoltzTraP2, band interpolation and search for valleys (24 atoms, 16 bands, 129 irreducible k-points): 5 s on 4 vCPUs (AMD EPYC).", "Together these used 11 vCPU-hours."]}}